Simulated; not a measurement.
{"formula": "Ti3Cu4Si4", "space_group": "Immm", "property": "Bader charges", "method": {"name": "r²SCAN, with Bader's analysis of the density", "program": "our DFT code", "known_error": "In our tests on over 100 crystals, our DFT code's and VASP's mean charges of an element differed by 0.01 e in the median, and by about 0.3 e at most, in perchlorates, where our DFT code's match a calculation with all the electrons."}, "notes": ["Sites are numbered by element in the order of the structure's list, and are given only where an element's atoms differ by 0.05 e or more.", "A Bader charge is not an oxidation state: in a salt it's usually smaller, and in an alloy it also counts how the atoms share the space.", "Our own script averages the atoms' charges, and gives any maximum of the density on a bond between two like atoms of a non-metal or metalloid to those atoms.", "Electrons between the atoms, as in an electride, count as an atom's unless the density has a maximum there."], "caution": "The crystal's structure or ground state is in some doubt; see the notes after the results.", "structure": {"cell": {"a": 3.765, "b": 6.336, "c": 12.487}, "sites": [["Ti", "2a", 0, 0, 0], ["Ti", "4j", 0.5, 0, 0.3813], ["Cu", "8l", 0, 0.3044, 0.3269], ["Si", "4h", 0, 0.1915, 0.5], ["Si", "4i", 0, 0, 0.2174]], "relaxed_in": "r²SCAN", "starting_structure": "a calculated one from the Alexandria database"}, "values": {"mean_charges_e": {"Ti": 1.38, "Cu": -0.45, "Si": -0.59}, "charges_of_unlike_sites_e": {"Si1": -0.89, "Si2": -0.28}, "mean_basin_volumes_Å3": {"Ti": 10.6, "Cu": 13.0, "Si": 16.3}}, "ground_state": {"method": "r²SCAN", "program": "our DFT code", "energy_above_hull_meV_per_atom": 21, "magnetic_order": "ferromagnetic"}, "notes_on_the_results": {"notes": ["The remaining notes are on the crystal's structure and ground state.", "DFT often gives a metal weak moments that the real one lacks, so this one's may not be real."]}, "run_times": {"this_property": ["Our DFT code, r²SCAN single point with Bader charges (11 atoms, 648 k-points, spin-polarised): 39 s on 16 vCPUs (AMD EPYC)."]}}